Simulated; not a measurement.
{"formula": "MoTeSe", "space_group": "R3m", "property": "infrared spectrum", "method": {"name": "r²SCAN+rVV10, from the harmonic vibrations at Γ and the Born charges, with the response to a field in r²SCAN", "program": "dft", "known_error": "In our tests of r²SCAN on 200 measured infrared and Raman lines of 41 crystals, half of the frequencies were within 1.6% and nine in ten within 7%, soft ones worst, but no intensity was compared with a measurement."}, "notes": ["By symmetry, the optical modes are 2A1 + 2E, seen in both Raman and infrared spectra.", "Only a few kinds of bond are examined in naming a mode's motion, so it may also stretch others.", "The lines are at their harmonic, transverse frequencies. Stability away from Γ wasn't calculated. Intensities are areas, averaged over directions and for a mole of the formula as it's written. A relative one has the largest as 100. Brackets give the direction of the field that is absorbed. Only the main shares of the kinetic energy are given.", "The values leave out spin–orbit coupling.", "The remaining notes are on the crystal's structure and ground state.", "Without spin–orbit coupling, a narrow gap in r²SCAN+rVV10 of a compound of Sb, Te, Hg or Tl can be too wide as well as too narrow."], "values": {"infrared_active_lines": 4, "strongest_line_cm-1": 262, "its_intensity_km_per_mol": 154, "total_intensity_km_per_mol": 190, "highest_polar_longitudinal_frequency_cm-1": 325, "lines": [{"frequency_cm-1": 140, "symmetry": "E (⊥ c)", "relative_intensity": 12, "raman_active": true, "kinetic_energy": "Te 50%, Se 45%"}, {"frequency_cm-1": 205, "symmetry": "A1 (∥ c)", "relative_intensity": 2, "raman_active": true, "kinetic_energy": "Te 52%, Se 42%"}, {"frequency_cm-1": 262, "symmetry": "E (⊥ c)", "relative_intensity": 100, "raman_active": true, "kinetic_energy": "Mo 64%, Se 29%", "motion": "stretches Mo–Se and Mo–Te"}, {"frequency_cm-1": 322, "symmetry": "A1 (∥ c)", "relative_intensity": 9, "raman_active": true, "kinetic_energy": "Mo 63%, Se 32%", "motion": "stretches Mo–Se and Mo–Te"}]}, "structure": {"cell": {"a": 3.426, "c": 20.349}, "sites": [["Mo", "3a", 0, 0, 0], ["Te", "3a", 0, 0, 0.4245], ["Se", "3a", 0, 0, 0.2547]], "relaxed_in": "r²SCAN+rVV10", "starting_structure": "a calculated one from the Open Quantum Materials Database"}, "ground_state": {"method": "r²SCAN+rVV10", "program": "dft", "energy_above_hull_meV_per_atom": 25, "magnetic_order": "none"}, "notes_on_the_results": {"notes": ["The Born charges, as means over directions and each element's atoms, are −1.96 for Mo, 1.36 for Te and 0.59 for Se. A line's dipole needn't follow from the mean Born charges, since their principal values run from −2.40 to −1.06 for Mo and from 0.78 to 1.66 for Te."]}, "run_times": {"this_property": ["r²SCAN+rVV10 finite-difference Γ-point phonons with their ground state (3 atoms, 432 k-points): 23 s on 16 vCPUs (Intel Xeon).", "r²SCAN DFPT permittivity and Born charges with their ground state (3 atoms, 432 k-points, further k-points of its own for the field's response): 22 s on 4 vCPUs (AMD EPYC).", "Together these used 7.6 vCPU-minutes."]}}